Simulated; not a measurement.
{"series": "The residual resistivity of W (bcc) with Ir on sites of W", "what_changes": "their number", "about": "These values are gathered from the members' own records, and the series may have further members that aren't given here. A pair of members is compared in the methods that have both. The methods disagree on it if two put it in opposite orders, each by more than any stated margin, and it's otherwise too close to tell if one is within that margin. Signs are counted likewise. A percentage is null where the mean size is within the margin. Agreement between methods doesn't show that they're right.", "quantities": [{"quantity": "the residual resistivity, in µΩ·cm", "methods_and_checks": ["The Kubo–Greenwood formula on plane-wave DFT in VASP, with our own extrapolation from an added scattering rate η to none, in three random supercells of about 200 sites, with their atoms at rest after relaxations by a learned potential and then PBEsol. The cells' scatter leaves a value unsure by several per cent or more, in all the methods alike, so close members' order is unsure. We didn't calculate whether a crystal would hold so much disorder. We compared about 680 of our results with about 3 defects for each 100 sites, in PBEsol, with the dilute limit by another method and program, which they needn't match exactly. In hosts with ample carriers, about 530 defects with no spin gave a median of 0.99 times that limit, with four fifths between 0.78 and 1.22 times, and all between 0.3 and 2.5. Another 70 weak scatterers, whose limit is under 5 µΩ·cm, gave 0.8 to 2.3 times, and 34 that were run with spin 0.2 to 1.9. In semimetals and other hosts with few carriers, 46 gave 0.1 to 3.3 times. That leaves out the cases that we call unresolved and ten whose guests lay in another place, and no larger amount was compared. The functionals share these errors, so their spread is no bound on them. This method narrowly passed its lab check on crystals. r²SCAN (or PBEsol, for three with moments) was off by a factor of 1.32 on average, where our limit for passing is 1.35, against the measured residual resistivities of 21 crystals with 2 to 26% of vacancies or solutes. It gave 0.6 to 1.3 times the measured value, but 3.5 times for one nitride whose perfect crystal is unstable. It put in the right order all ten pairs that differ only in amount, and whose measured values differ by over 20%. None had interstitials or exchanged atoms, and none was of NiAl, TiN, Ru, Mo, Rh or Ir."], "members": [{"member": "3.0 for each 100 of all its sites", "r²SCAN": 17.4, "PBEsol": 16.3, "LDA": 15.1}, {"member": "12.0 for each 100 of all its sites", "r²SCAN": 55.7, "PBEsol": 51.7, "LDA": 49.2}], "agreement": {"margin": 2.0, "all methods": {"on_each_member's_sign": {"agree": 2, "disagree": 0}, "on_each_pair's_order": {"agree": 1, "disagree": 0}}, "PBEsol against r²SCAN": {"on_each_member's_sign": {"agree": 2, "disagree": 0}, "on_each_pair's_order": {"agree": 1, "disagree": 0}, "mean_difference": -2.55, "mean_absolute_difference_as_percent_of_the_mean_size": 7.0, "mean_absolute_difference_in_changes_between_members_as_percent_of_their_mean_size": 7.6}, "LDA against r²SCAN": {"on_each_member's_sign": {"agree": 2, "disagree": 0}, "on_each_pair's_order": {"agree": 1, "disagree": 0}, "mean_difference": -4.4, "mean_absolute_difference_as_percent_of_the_mean_size": 12.0, "mean_absolute_difference_in_changes_between_members_as_percent_of_their_mean_size": 11.0}}}]}